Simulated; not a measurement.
{"formula": "C12H14Cl4CuF2N2", "space_group": "P2_1/c", "property": "relaxed structure and formation energy", "method": {"name": "r²SCAN+rVV10", "program": "dft", "known_error": "On molecular and organic crystals with hydrogen in our tests, none with a Hubbard U, it put 14 formation energies 0.1 eV per atom below their measured enthalpies, and made volumes 5% too small, on average. Its competing phases and elements may have used any of our builds. Put on one zero, their energies agreed within 0.13 meV per atom in nine of ten, but about one magnetic run in fifty ended in another state."}, "notes": ["The hull is built from a list of measured and predicted phases of these elements, in the same method. Most of those were relaxed by a learned potential and then loosely by DFT, which in a few left the potential's cell as it was.", "In our tests the cohesive energies of 22 transition metals missed by 0.4 eV per atom on average, and a compound carries its elements' errors in proportion.", "The formation energy leaves out zero-point energy, which matters with so much hydrogen, and in our tests those of compounds rich in N–H bonds lay 0.06 to 0.19 eV per atom below their measured enthalpies.", "An organic compound can lie far above the hull and still keep, since its bonds change only over high barriers.", "The groups are judged by their atoms' distances, and leave out bonds to metals.", "A label such as H1 counts that element's sites, in the structure's order.", "The formation energy is relative to N₂ molecules, H₂ molecules, fcc Cu, graphite, Cl₂ molecules and F₂ molecules.", "Our list of phases has no other structure of this formula, so none was compared.", "r²SCAN binds monovalent Cu in halides too weakly against divalent Cu and the metal, by 0.3 to 0.5 eV for each Cu atom in our tests against measurement. So it makes the real CuCl, CuBr and CuI unstable, and halides with less Cu too stable.", "Without a U, the gap in r²SCAN+rVV10 of a compound with moments on an open d shell can be several times too narrow.", "r²SCAN+rVV10 can choose the wrong magnetic order, or give one to a crystal that really has none."], "caution": "Some of these results are doubtful; see the notes after them.", "structure": {"cell": {"a": 15.082, "b": 7.229, "c": 7.019, "beta": 97.5}, "sites": [["N", "4e", 0.1493, 0.0263, 0.523], ["H", "4e", 0.1108, 0.5611, 0.0958], ["H", "4e", 0.1344, 0.003, 0.3766], ["H", "4e", 0.1299, 0.1617, 0.5451], ["H", "4e", 0.227, 0.7009, 0.2947], ["H", "4e", 0.279, 0.2147, 0.3882], ["H", "4e", 0.3897, 0.7127, 0.4203], ["H", "4e", 0.4416, 0.2026, 0.5131], ["Cu", "2a", 0, 0, 0], ["C", "4e", 0.2448, 0.0079, 0.5866], ["C", "4e", 0.2744, 0.6144, 0.2332], ["C", "4e", 0.3036, 0.121, 0.5034], ["C", "4e", 0.3649, 0.6209, 0.3035], ["C", "4e", 0.3941, 0.1149, 0.5725], ["C", "4e", 0.4223, 0.504, 0.2228], ["Cl", "4e", 0.0208, 0.71, 0.2632], ["Cl", "4e", 0.152, 0.0388, 0.0665], ["F", "4e", 0.5101, 0.5045, 0.2938]], "relaxed_in": "r²SCAN+rVV10", "before_relaxation": {"source": "a measured one from the Crystallography Open Database", "space_group": "P2_1/c", "cell": {"a": 15.603, "b": 7.389, "c": 7.124, "beta": 99.92}, "sites": [["N", "4e", 0.1423, 0.0283, 0.5443], ["H", "4e", 0.1159, 0.5476, 0.1128], ["H", "4e", 0.1265, 0.0032, 0.421], ["H", "4e", 0.1272, 0.1415, 0.5663], ["H", "4e", 0.2323, 0.6875, 0.2924], ["H", "4e", 0.2672, 0.1998, 0.4241], ["H", "4e", 0.3805, 0.714, 0.3834], ["H", "4e", 0.4169, 0.1781, 0.5219], ["Cu", "2a", 0, 0, 0], ["C", "4e", 0.2368, 0.0085, 0.5981], ["C", "4e", 0.2696, 0.6144, 0.2373], ["C", "4e", 0.2902, 0.1174, 0.5181], ["C", "4e", 0.3574, 0.6279, 0.2936], ["C", "4e", 0.3791, 0.1057, 0.5768], ["C", "4e", 0.4104, 0.5152, 0.2179], ["Cl", "4e", 0.0204, 0.7106, 0.2763], ["Cl", "4e", 0.1459, 0.0402, 0.0752], ["F", "4e", 0.4979, 0.5279, 0.2732]]}}, "values": {"formation_energy_eV_per_atom": -0.373, "energy_above_hull_meV_per_atom": 167, "cohesive_energy_eV_per_atom": 4.54, "band_gap_eV": 0.99, "gap_is_direct": false, "least_direct_gap_eV": 1.38, "density_g_per_cm3": 1.88, "volume_Å3_per_atom": 10.84, "magnetic_order": "ferromagnetic", "kind_of_order_is_decided_in_this_method": false, "net_moment_μB_per_formula_unit": 1.0, "covalent_groups_of_non_metals_per_formula_unit": {"C6H7FN": 2}, "dimensions_of_bonding": 2, "is_polar": false, "nearest_neighbours_Å": {"N–H": 1.04, "H–C": 1.08, "C–F": 1.35, "C–C": 1.38, "H–Cl": 2.19, "Cu–Cl": 2.3}, "neighbours": {"N": "3 H at 1.04 Å and 1 C at 1.46 Å", "H1, H2 and H3": "1 N at 1.04 Å, facing 1 Cl at 2.19 to 2.24 Å (N–H···Cl 154 to 172°)", "H4, H5, H6 and H7": "1 C at 1.08 Å", "Cu": "6 Cl (4 at 2.30 and 2 at 2.78 Å) [CuCl₆ octahedron, uneven bonds, angles 86 to 94°]", "C1": "2 C at 1.39 Å and 1 N at 1.46 Å", "C2, C3, C4 and C5": "1 H at 1.08 Å and 2 C at 1.38 to 1.39 Å (C–C–C 118 to 119°)", "C6": "1 F at 1.35 Å and 2 C at 1.38 Å", "Cl1": "1 H at 2.19 Å (bonded to another atom) and 2 Cu at 2.30 and 2.78 Å (Cu–Cl–Cu 164°)", "Cl2": "2 H at 2.19 and 2.24 Å (bonded to other atoms) and 1 Cu at 2.30 Å", "F": "1 C at 1.35 Å"}, "lowest_mixture_of_other_formulas": [{"formula": "C", "share_of_atoms": 0.314}, {"formula": "NH4Cl", "space_group": "P-43m", "share_of_atoms": 0.229, "formation_energy_eV_per_atom": -0.706, "structure_is_from": "the Materials Project"}, {"formula": "NH4(HF)3F", "space_group": "R3c", "share_of_atoms": 0.171, "formation_energy_eV_per_atom": -1.365, "structure_is_from": "the Materials Project"}, {"formula": "CH4", "space_group": "I-43m", "share_of_atoms": 0.143, "formation_energy_eV_per_atom": -0.258, "structure_is_from": "the Materials Project"}, {"formula": "CuCl2", "space_group": "C2/m", "share_of_atoms": 0.086, "formation_energy_eV_per_atom": -0.804, "structure_is_from": "the Materials Project"}, {"formula": "NH4(HCl)3Cl", "space_group": "R3c", "share_of_atoms": 0.057, "formation_energy_eV_per_atom": -0.674, "structure_is_by_analogy": true}], "energy_above_that_mixture_meV_per_atom": 167}, "measured": ["Measured at an unlisted temperature: a = 15.603 Å, b = 7.389 Å, c = 7.124 Å and β = 99.92° (Zhao and Shi, Acta Crystallographica E, 2010; COD 2226178). The relaxed volume is 6.2% smaller. In the measured cell, the relaxed fractional coordinates put every atom but H within 0.28 Å of its measured place, and every H within 0.44 Å. A measured place of H is often rough, above all where it was found with X-rays, which hardly see H and put it too near the atom that it is bonded to."], "notes_on_the_results": {"notes": ["DFT reaches this structure both by itself and after a learned potential has taken the relaxation's first steps. No distortion of lower symmetry was looked for, except any that an order of spins or orbitals brings, so the crystal may be unstable against one.", "Its volume ends 6% smaller than in the measured structure from which it began. The calculation leaves out thermal and zero-point expansion.", "Through its 6 Cl, Cu shares corners with 4 Cu (Cu–Cl–Cu 164°). That count leaves out N, C and F.", "The strongest bonds, judged by their lengths, form layers and separate C₆H₇NF groups, and the shortest contact between those is H–Cl at 2.19 Å. Between atoms other than H it is F–F at 2.95 Å.", "The magnetic order is undecided, since the lowest states are too close to rank with confidence.", "The band gap runs from the top of the valence bands at Γ in the majority spin to the bottom of the conduction bands at a point near k = (0.1, 0.02, −0.46) in the other. The least direct gap within one spin lies at a point near k = (0.11, 0.1, 0.33). Here k is in the reciprocal axes of the conventional cell."]}, "run_times": {"relaxation_and_ground_state": ["The learned potential PET-MAD, first guess at the structure, which DFT may not use (70 atoms): 35 s on 4 vCPUs (AMD EPYC).", "r²SCAN+rVV10 single point, 17 runs: from 10 s (70 atoms, 18 k-points, light settings) to 54 s (70 atoms, 64 k-points, spin-polarised) on 16 vCPUs (AMD EPYC), summing to 7.5 min.", "r²SCAN+rVV10 relaxation, 5 runs (spin-polarised): from 35 s (70 atoms, 24 k-points, 2 steps) to 2.2 min (70 atoms, 24 k-points, 13 steps) on 16 vCPUs (AMD EPYC), summing to 5.5 min.", "r²SCAN+rVV10 single point with band energies, 3 runs (70 atoms, 60 k-points, spin-polarised): from 72 s (bands at 20 k-points) to 1.7 min (bands at 61 k-points) on 16 vCPUs (AMD EPYC), summing to 4.6 min.", "Together these used 4.7 vCPU-hours."]}}